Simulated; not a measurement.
{"formula": "C14H10Cl2Fe2O4Si", "space_group": "C2/c", "property": "Bader charges", "method": {"name": "r²SCAN+rVV10, with Bader's analysis of the density", "program": "our DFT code", "known_error": "In our tests on over 100 crystals, our DFT code's and VASP's mean charges of an element differed by 0.01 e in the median, and by about 0.3 e at most, in perchlorates, where our DFT code's match a calculation with all the electrons."}, "notes": ["Sites are numbered by element in the order of the structure's list, and are given only where an element's atoms differ by 0.05 e or more.", "A Bader charge is not an oxidation state: in a salt it's usually smaller, and in an alloy it also counts how the atoms share the space.", "Our own script averages the atoms' charges, and gives any maximum of the density on a bond between two like atoms of a non-metal or metalloid to those atoms.", "The remaining notes are on the crystal's structure and ground state.", "In a crystal of molecules, the gap in r²SCAN+rVV10 was typically 35 to 45% narrower than by G₀W₀ in our tests."], "structure": {"cell": {"a": 18.691, "b": 7.435, "c": 13.33, "beta": 120.97}, "sites": [["Fe", "8f", 0.1235, 0.2433, 0.3056], ["H", "8f", 0.0109, 0.1944, 0.0578], ["H", "8f", 0.039, 0.0879, 0.7017], ["H", "8f", 0.1558, 0.3568, 0.1279], ["H", "8f", 0.2031, 0.0983, 0.86], ["H", "8f", 0.2233, 0.3239, 0.6861], ["Si", "4e", 0, 0.387, 0.25], ["C", "8f", 0.0701, 0.1536, 0.1313], ["C", "8f", 0.085, 0.0053, 0.2068], ["C", "8f", 0.1273, 0.1792, 0.4326], ["C", "8f", 0.1475, 0.2389, 0.1679], ["C", "8f", 0.1714, 0.4483, 0.3616], ["C", "8f", 0.1727, -0.0022, 0.2896], ["C", "8f", 0.2113, 0.1417, 0.2657], ["O", "8f", 0.1317, 0.135, 0.5186], ["O", "8f", 0.2051, 0.4171, 0.9], ["Cl", "8f", 0.0184, 0.427, 0.884]], "relaxed_in": "r²SCAN+rVV10", "starting_structure": "a measured one from the Crystallography Open Database"}, "values": {"mean_charges_e": {"Fe": 0.62, "H": 0.11, "Si": 1.55, "C": 0.18, "O": -1.21, "Cl": -0.78}, "charges_of_unlike_sites_e": {"C1": -0.12, "C2": -0.15, "C3": 0.94, "C4": -0.13, "C5": 0.96, "C6": -0.13, "C7": -0.13}, "mean_basin_volumes_Å3": {"Fe": 10.2, "H": 6.2, "Si": 10.7, "C": 10.4, "O": 19.4, "Cl": 33.0}}, "ground_state": {"method": "r²SCAN+rVV10", "program": "our DFT code", "energy_above_hull_meV_per_atom": 330, "magnetic_order": "none"}, "notes_on_the_results": {"notes": ["The basins leave out 3% of the cell, where the density is under 0.001 electrons per bohr³."]}, "run_times": {"this_property": ["Our DFT code, r²SCAN+rVV10 single point with Bader charges (66 atoms, 60 k-points): 1.8 min on 16 vCPUs (Intel Xeon)."]}}